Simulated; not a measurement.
{"material": "GaN with Li on 2.08% of the cation sites and Si on 4.17% of the cation sites, stress-free", "wanted": "its permittivity, stiffness and piezoelectric constants", "series": ["GaN with 1 Li on cation sites and 2 X on cation sites, in a cell of 48 formula units, stress-free: the element X changes", "GaN with n Li on cation sites and 2n Si on cation sites, in a cell of 48 formula units, stress-free: the number n changes"], "method": "Plane-wave PAW DFT in our DFT code, at 0 K, in a neutral periodic cell of 48 formula units, Ga45Si2LiN48, with a smooth cutoff centred at 570 eV (510 in HSE06). Structures were searched with the learned potential PET-MAD, and relaxed on the forces of r²SCAN+rVV10. The cations are in one fixed quasi-random arrangement. The cell's a and c are relaxed, and it keeps its hexagonal shape. Values in r²SCAN, PBEsol, LDA and HSE06 are each relaxed again in that functional, on its own lattice. Gaps are between the last filled and the first empty level on four k-points that include Γ, after a search for lower electronic states. Optical permittivities and Born charges are by perturbation theory, on k-points that our DFT code refines. The ions' harmonic response, the stiffness and the Berry phases are by finite differences on a shifted 2×2×2 k-mesh, and in HSE06 on those four points.", "definitions": "Permittivities are relative and at fixed strain, stiffnesses are at fixed field, and piezoelectric constants are the proper ones. All are those of one domain, with no part from moving walls, hopping defects or a change of phase. Axis 3 is c, from a cation to the anion that it bonds along c, and the tensors are averaged about it. d33f = e33/C33 and e31f = e31 − e33·C13/C33 are a clamped film's, kt² = e33²/(e33² + ε₀·ε33·C33), and the sound speed is the longitudinal one at open circuit. The effective polar frequency is that at which one vibration with all the Born charges' strength would give the ions' part of the permittivity. The shifts are means along axis 3, for a field or a strain along it, and linearity is tested only there. Coordinations are Hoppe's effective ones.", "known_errors": ["Mean errors of r²SCAN+rVV10 against measurements at room temperature, with marks that were set beforehand: undoped wurtzites' stiffness, 5% on 15 values (mark 10%); undoped wurtzites' piezoelectric constants, 17% on 6 values (mark 20%); undoped wurtzites' static permittivity, 8% on 5 values (mark 15%); d33 in wurtzite alloys other than AlScN, 57% on 4 values (mark 30%), which misses; their gain in d33, 37% on 6 changes with doping (mark 50%); wurtzites' optical permittivity, 12% on 11 values (mark 10%) and 37% on 5 changes with doping (mark 50%), which misses.", "For GaN alone, the sizes were off by these amounts: static permittivity +0 to +1% (2 values); stiffness −2 to +5% (5 values); optical permittivity +1% (1 value).", "Most alloys' measured values are films' or resonators', and laboratories differ by up to about half, so that error may not all be the method's. Strained films, GaN's piezoelectric constants and hosts other than AlN, GaN and ZnO weren't checked against measurements.", "Against denser k-meshes, in three alloys, the semilocal permittivities, stiffnesses and e33 moved by 0.2% at most, and the shears' e by under 2%.", "In 8 polar cells VASP, along our DFT code's patterns of shifts, differed on average by 12.6% in the ions' part of ε33, 1.2% in e33 and 0.3% in C33.", "In 12 nitride alloys, the standard deviation between two or three quasi-random arrangements was 0 to 8% in e33, 1 to 12% in d33f and 0 to 5% in ε33."], "phases": {"wurtzite": {"static_permittivity_33": {"r²SCAN+rVV10": 10.62, "r²SCAN": 10.72, "PBEsol": 11.28, "LDA": 10.81, "HSE06": 10.38}, "static_permittivity_11": {"r²SCAN+rVV10": 9.6, "r²SCAN": 9.66, "PBEsol": 10.17, "LDA": 9.78, "HSE06": 9.33}, "optical_permittivity_33": {"r²SCAN+rVV10": 5.48, "r²SCAN": 5.47, "PBEsol": 5.97, "LDA": 5.77, "HSE06": 5.17}, "optical_permittivity_11": {"r²SCAN+rVV10": 5.32, "r²SCAN": 5.31, "PBEsol": 5.78, "LDA": 5.59, "HSE06": 5.03}, "e33_C_per_m2": {"r²SCAN+rVV10": 0.8, "r²SCAN": 0.74, "PBEsol": 0.76, "LDA": 0.83, "HSE06": 0.78}, "e31_C_per_m2": {"r²SCAN+rVV10": -0.44, "r²SCAN": -0.41, "PBEsol": -0.43, "LDA": -0.46, "HSE06": -0.42}, "e15_C_per_m2": {"r²SCAN+rVV10": -0.31, "r²SCAN": -0.28, "PBEsol": -0.3, "LDA": -0.32, "HSE06": -0.29}, "d33_pm_per_V": {"r²SCAN+rVV10": 2.7, "r²SCAN": 2.5, "PBEsol": 2.8, "LDA": 2.8, "HSE06": 2.6}, "d31_pm_per_V": {"r²SCAN+rVV10": -1.4, "r²SCAN": -1.3, "PBEsol": -1.5, "LDA": -1.5, "HSE06": -1.4}, "d15_pm_per_V": {"r²SCAN+rVV10": -3.2, "r²SCAN": -2.9, "PBEsol": -3.3, "LDA": -3.4, "HSE06": -3.0}, "d33f_pm_per_V": {"r²SCAN+rVV10": 2.02, "r²SCAN": 1.88, "PBEsol": 2.04, "LDA": 2.07, "HSE06": 1.98}, "e31f_C_per_m2": {"r²SCAN+rVV10": -0.63, "r²SCAN": -0.58, "PBEsol": -0.62, "LDA": -0.67, "HSE06": -0.6}, "thickness_coupling_kt2_percent": {"r²SCAN+rVV10": 1.7, "r²SCAN": 1.4, "PBEsol": 1.5, "LDA": 1.8, "HSE06": 1.6}, "C33_GPa": {"r²SCAN+rVV10": 397, "r²SCAN": 392, "PBEsol": 374, "LDA": 401, "HSE06": 394}, "C11_GPa": {"r²SCAN+rVV10": 360, "r²SCAN": 357, "PBEsol": 339, "LDA": 361, "HSE06": 363}, "C12_GPa": {"r²SCAN+rVV10": 134, "r²SCAN": 129, "PBEsol": 125, "LDA": 135, "HSE06": 131}, "C13_GPa": {"r²SCAN+rVV10": 97, "r²SCAN": 93, "PBEsol": 91, "LDA": 99, "HSE06": 95}, "C44_GPa": {"r²SCAN+rVV10": 96, "r²SCAN": 97, "PBEsol": 91, "LDA": 95, "HSE06": 100}, "sound_speed_along_c_km_per_s": {"r²SCAN+rVV10": 8.21, "r²SCAN": 8.18, "PBEsol": 8.0, "LDA": 8.17, "HSE06": 8.2}, "gap_eV": {"r²SCAN+rVV10": 1.95, "r²SCAN": 1.94, "PBEsol": 1.47, "LDA": 1.7, "HSE06": 2.84}, "lattice_constants_A": {"r²SCAN+rVV10": [3.167, 5.157], "r²SCAN": [3.174, 5.167], "PBEsol": [3.173, 5.169], "LDA": [3.144, 5.123], "HSE06": [3.175, 5.16]}, "what_explains_them_in_r²SCAN+rVV10": {"c_over_a": 1.628, "mean_u": 0.3769, "least_and_most_buckling_of_a_column_A": [0.59, 0.72], "volume_per_cation_site_A3": 22.4, "density_g_per_cm3": 5.981, "by_element": {"Ga": {"coordination": 4.0, "bond_A": 1.941, "bader_charge_e": 1.67, "born_charge_11_33_e": [2.64, 2.77], "shift_against_N_pm_per_MV_per_cm": 0.24, "shift_against_N_pm_per_percent_of_strain": 0.85}, "Si": {"coordination": 4.0, "bond_A": 1.777, "bader_charge_e": 3.14, "born_charge_11_33_e": [3.12, 3.24], "shift_against_N_pm_per_MV_per_cm": 0.14, "shift_against_N_pm_per_percent_of_strain": 0.54}, "Li": {"coordination": 4.0, "bond_A": 2.015, "bader_charge_e": 0.87, "born_charge_11_33_e": [0.93, 1.0], "shift_against_N_pm_per_MV_per_cm": 0.19, "shift_against_N_pm_per_percent_of_strain": 0.62}, "N": {"coordination": 3.9, "bond_A": 1.932, "bader_charge_e": -1.71, "born_charge_11_33_e": [-2.62, -2.75]}}, "effective_polar_frequency_11_33_per_cm": [557, 533], "ions'_part_of_the_permittivity_33": {"linear": 5.14, "between fields of ±1 MV/cm": 5.14}, "with_the_ions_clamped": {"e33_C_per_m2": -0.84, "C33_GPa": 468}, "ions'_part_of_e33_C_per_m2": {"linear": 1.64, "between strains of ±0.5%": 1.64}}}}, "changes": {"from": "GaN, stress-free", "the wurtzite phase's static permittivity along c": {"r²SCAN+rVV10": 0.08, "r²SCAN": 0.09, "PBEsol": 0.09, "LDA": 0.11, "HSE06": 0.1, "methods_agree_on_the_sign": "yes"}, "the wurtzite phase's e33, in C/m²": {"r²SCAN+rVV10": 0.01, "r²SCAN": 0.01, "PBEsol": 0.01, "LDA": 0.02, "HSE06": 0.01, "methods_agree_on_the_sign": "too close to tell"}, "the wurtzite phase's d33 with its plane clamped, in pm/V": {"r²SCAN+rVV10": 0.06, "r²SCAN": 0.06, "PBEsol": 0.08, "LDA": 0.09, "HSE06": 0.06, "methods_agree_on_the_sign": "yes"}, "the wurtzite phase's thickness coupling kt², in %": {"r²SCAN+rVV10": 0.1, "r²SCAN": 0.0, "PBEsol": 0.0, "LDA": 0.1, "HSE06": 0.0, "methods_agree_on_the_sign": "too close to tell"}, "the wurtzite phase's C33, in GPa": {"r²SCAN+rVV10": -7, "r²SCAN": -7, "PBEsol": -8, "LDA": -8, "HSE06": -7, "methods_agree_on_the_sign": "yes"}}, "r²SCAN+rVV10_structure_of_the_wurtzite_phase": {"cell_A": [[9.502, 0.0, 0.0], [0.0, 10.972, 0.0], [0.0, 0.0, 10.313]], "fractional_positions": {"Ga": "0.9998 0.9987 0.0016; 0.1667 0.2494 0.0012; 0.0000 0.1663 0.2498; 0.1673 0.4179 0.2496; 0.9998 0.0004 0.5003; 0.1654 0.2485 0.5005; 0.9995 0.1657 0.7515; 0.1667 0.4159 0.7512; 0.9998 0.5008 0.0013; 0.1669 0.7495 0.0023; 0.9960 0.6686 0.2487; 0.1686 0.9160 0.2489; 0.0002 0.5015 0.4985; 0.1690 0.7493 0.4998; 0.9995 0.6672 0.7513; 0.1667 0.9154 0.7487; 0.3339 0.9991 0.0004; 0.4996 0.2499 0.9989; 0.3333 0.1653 0.2495; 0.5026 0.4184 0.2470; 0.5010 0.2505 0.5001; 0.3326 0.1687 0.7491; 0.3332 0.5004 0.9986; 0.5014 0.7501 0.0054; 0.3379 0.6674 0.2483; 0.4988 0.9145 0.2483; 0.3357 0.4990 0.4993; 0.5009 0.7486 0.4982; 0.3358 0.6667 0.7522; 0.5008 0.9166 0.7490; 0.6663 0.9996 0.0013; 0.8339 0.2512 0.0020; 0.6665 0.1675 0.2487; 0.8295 0.4196 0.2484; 0.6663 0.0010 0.4995; 0.8334 0.2516 0.4991; 0.6682 0.1684 0.7519; 0.8326 0.4160 0.7505; 0.6677 0.5014 0.0015; 0.8322 0.7492 0.0047; 0.8324 0.9125 0.2485; 0.6638 0.5026 0.4964; 0.8300 0.7479 0.4980; 0.6645 0.6666 0.7494; 0.8323 0.9156 0.7509", "Si": "0.3342 0.0001 0.5000; 0.5003 0.4167 0.7505", "Li": "0.6664 0.6661 0.2491", "N": "0.0018 0.0002 0.1906; 0.1677 0.2502 0.1904; 0.0000 0.1665 0.4388; 0.1688 0.4150 0.4400; 0.0003 0.9990 0.6883; 0.1663 0.2498 0.6882; 0.0001 0.1662 0.9394; 0.1668 0.4158 0.9385; 0.0005 0.4996 0.1895; 0.1675 0.7496 0.1909; 0.0020 0.6690 0.4389; 0.1809 0.9239 0.4441; 0.0005 0.5000 0.6878; 0.1688 0.7482 0.6881; 0.0009 0.6666 0.9384; 0.1678 0.9167 0.9364; 0.3325 0.0016 0.1877; 0.4974 0.2490 0.1873; 0.3342 0.1538 0.4449; 0.4983 0.4138 0.4365; 0.3342 0.0025 0.6734; 0.4997 0.2631 0.6928; 0.3333 0.1657 0.9359; 0.4990 0.4157 0.9223; 0.3338 0.4992 0.1860; 0.4947 0.7543 0.1881; 0.3333 0.6649 0.4393; 0.4863 0.9242 0.4438; 0.3468 0.4927 0.6932; 0.4982 0.7513 0.6882; 0.3337 0.6663 0.9385; 0.4995 0.9178 0.9358; 0.6656 0.0008 0.1903; 0.8346 0.2493 0.1897; 0.6658 0.1676 0.4390; 0.8325 0.4181 0.4396; 0.6654 0.0027 0.6878; 0.8338 0.2498 0.6879; 0.6668 0.1675 0.9391; 0.8343 0.4168 0.9370; 0.6652 0.4922 0.1830; 0.8382 0.7526 0.1867; 0.6647 0.6671 0.4471; 0.8332 0.9172 0.4392; 0.6526 0.4916 0.6934; 0.8328 0.7489 0.6891; 0.6659 0.6666 0.9364; 0.8327 0.9173 0.9382"}}, "run_times": ["one phase's search with PET-MAD, and its r²SCAN+rVV10 relaxations in our DFT code, 2 runs (96 atoms): 118 to 319 s each on 8 vCPUs (Intel Xeon).", "r²SCAN+rVV10 relaxations and responses to fields and strains, for 1 phase, in our DFT code (96 atoms): 10,132 s on 16 vCPUs (Intel Xeon).", "the phases relaxed again in r²SCAN, in our DFT code, with steps from PET-MAD (96 atoms): 100 s on 8 vCPUs (Intel Xeon).", "r²SCAN relaxations and responses to fields and strains, for 1 phase, in our DFT code (96 atoms): 5,733 s on 16 vCPUs (Intel Xeon).", "the phases relaxed again in PBEsol, in our DFT code, with steps from PET-MAD (96 atoms): 86 s on 8 vCPUs (Intel Xeon).", "PBEsol relaxations and responses to fields and strains, for 1 phase, in our DFT code (96 atoms): 5,089 s on 16 vCPUs (Intel Xeon).", "the phases relaxed again in LDA, in our DFT code, with steps from PET-MAD (96 atoms): 55 s on 8 vCPUs (Intel Xeon).", "LDA relaxations and responses to fields and strains, for 1 phase, in our DFT code (96 atoms): 4,064 s on 16 vCPUs (Intel Xeon 6975P-C).", "HSE06 relaxations and responses to fields and strains, for 1 phase, in our DFT code (96 atoms): 15,722 s on 16 vCPUs (Intel Xeon)."]}